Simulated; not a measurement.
{"formula": "MoFe2Ni9", "space_group": "P4/mmm", "property": "electric field gradients and quadrupole couplings", "method": {"name": "r²SCAN", "program": "our DFT code", "known_error": "In our tests on 74 crystals, none a known magnet or with a U, 83 quadrupole couplings lay typically 10% from the measured ones, but small ones can be far off, and in four salts with nearly degenerate d orbitals Fe's Mössbauer splittings were mostly 1.6 to 3 times too large."}, "notes": ["The gradients are for atoms at rest. Vzz is the tensor's principal value of largest size. A coupling is the size of eQVzz/h, for the isotope's tabulated quadrupole moment Q (Stone, IAEA, INDC(NDS)-0833, 2021). A site's number counts its element's sites in the structure's order.", "The gradients are those of the magnetic state, whose order, uneven filling of the orbitals or slight distortion can give a site a gradient or an asymmetry that the structure's symmetry forbids. Where it makes a site's atoms differ, the largest is given. An NQR line leaves out the hyperfine field of that order, which would split it.", "The remaining notes are on the crystal's structure and ground state.", "r²SCAN puts the magnetic metals Cr, Fe and Co too low in energy beside many of their compounds, so one that has been made can seem unstable, most of all where that element is among its competing phases.", "r²SCAN can give a metal moments that are too large, or that the real one lacks, and can choose the wrong order."], "caution": "Some of these results are doubtful; see the notes after them.", "structure": {"cell": {"a": 3.542, "c": 10.626}, "sites": [["Mo", "1a", 0, 0, 0], ["Fe", "2g", 0, 0, 0.3386], ["Ni", "1c", 0.5, 0.5, 0], ["Ni", "2e", 0, 0.5, 0.5], ["Ni", "2h", 0.5, 0.5, 0.3352], ["Ni", "4i", 0, 0.5, 0.1703]], "relaxed_in": "r²SCAN", "starting_structure": "a calculated one from the Alexandria database"}, "values": {"sites": {"Mo": {"Vzz_1e21_V_per_m2": 3.57, "asymmetry": 0.0, "Vzz_axis": "along c", "isotope": "95Mo", "quadrupole_coupling_size_MHz": 1.9, "highest_NQR_line_MHz": 0.569}, "Fe": {"Vzz_1e21_V_per_m2": -0.21, "asymmetry": 0.0}, "Ni1": {"Vzz_1e21_V_per_m2": -1.63, "asymmetry": 0.0, "isotope": "61Ni", "quadrupole_coupling_size_MHz": 6.37, "highest_NQR_line_MHz": 3.19}, "Ni2": {"Vzz_1e21_V_per_m2": -0.48, "asymmetry": 0.42, "isotope": "61Ni", "quadrupole_coupling_size_MHz": 1.88, "highest_NQR_line_MHz": 0.969}, "Ni3": {"Vzz_1e21_V_per_m2": 0.0}, "Ni4": {"Vzz_1e21_V_per_m2": -1.54, "asymmetry": 0.4, "isotope": "61Ni", "quadrupole_coupling_size_MHz": 6.03, "highest_NQR_line_MHz": 3.09}}}, "ground_state": {"method": "r²SCAN", "program": "our DFT code", "energy_above_hull_meV_per_atom": 45, "magnetic_order": "ferromagnetic", "kind_of_order_is_decided_in_this_method": false}, "notes_on_the_results": {"notes": ["By Löwdin's projections, Mo's d orbitals hold 5.48 electrons, and dxy + dx²−y² − (dxz + dyz)/2 − dz² is +0.12, with z along the axis of Vzz. These counts move charge from anions to cations, so they compare only between sites with like neighbours, and to about 0.03 electron. A positive imbalance makes Vzz more positive, but uneven p orbitals, which aren't counted, often outweigh it.", "At Ni3, Vzz is under 0.005 in size, and is counted as zero.", "The gradient at Ni1, Ni2 and Ni4 is less sure than the known error says. In our repeats of gradients over 0.3 × 10²¹ V/m² that passed our other checks, our DFT code's and VASP's sizes differed by over a quarter at 17 of 48 sites of Ni and 12 of 44 of Ir, against 4% of all others.", "At Fe, Ni1, Ni2 and Ni4, a coarser mesh of k-points may change the gradient by up to a quarter, or by 0.04 × 10²¹ V/m² where it is small.", "The remaining notes are on the crystal's structure and ground state.", "The magnetic order is undecided, since the lowest states are too close to rank with confidence."]}, "run_times": {"this_property": ["Our DFT code, r²SCAN single point with electric field gradients, 2 runs (12 atoms, spin-polarised): 56 s (726 k-points) and 1.8 min (1,352 k-points) on 16 vCPUs (Intel Xeon).", "Our DFT code, r²SCAN single point (12 atoms, 784 k-points, spin-polarised): 95 s on 16 vCPUs (Intel Xeon).", "Together these used 68 vCPU-minutes."]}}